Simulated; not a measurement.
{"formula": "NiTiO3", "space_group": "R-3", "property": "the electronic and static permittivities, Born charges and optical vibrations at Γ", "method": {"name": "the dielectric response, starting from the crystal as relaxed in r²SCAN0", "program": "our DFT code", "run_in": "PBEsol+U", "as_run": ["Perturbation theory here doesn't take r²SCAN0 with spin, so the crystal was relaxed again in PBEsol+U, with a U of 6.2 eV on Ni. Its cell is then 1.3% larger, and its gap on the k-mesh is 3.05 eV."], "in_general": "Perturbation theory gives the electronic permittivity and Born charges, without dispersion corrections. Where it can't take the ground state's functional, the crystal is relaxed in another. Harmonic vibrations give the ions' part. Against measurements, r²SCAN's electronic permittivity was typically 5% off (HSE06's 2%), at worst 31% high or 66% low, and the top frequency 3%. Across 120 crystals, r²SCAN's static permittivity was typically 4% off below 20, and 21% above. Our DFT code gives the electrons' response and force constants. A repeat uses VASP. Our own scripts take slopes where VASP gives only forces or Berry phases, impose symmetry and sum rules, find the modes, and apply Gonze and Lee's formulas.", "caveats": ["In our tests on other crystals, without a U, PBEsol's electronic permittivity was typically 10% above measurement, and more at narrow gaps."]}, "notes": ["Perturbation theory here doesn't take r²SCAN0 with spin, so the crystal was relaxed again in PBEsol+U, with a U of 6.2 eV on Ni. Its cell is then 1.3% larger, and its gap on the k-mesh is 3.05 eV. In our tests on other crystals, without a U, PBEsol's electronic permittivity was typically 10% above measurement, and more at narrow gaps.", "Our DFT code calculated the response to a field and the vibrations at Γ by perturbation theory in PBEsol+U, for the relaxed crystal, in its magnetic order."], "structure": {"cell": {"a": 5.005, "c": 13.726}, "sites": [["Ni", "6c", 0, 0, 0.1495], ["Ti", "6c", 0, 0, 0.3559], ["O", "18f", 0.0175, 0.7023, 0.2536]], "relaxed_in": "r²SCAN0", "starting_structure": "a measured one from the Crystallography Open Database"}, "values": {"electronic_permittivity": 5.96, "static_permittivity": 20.1, "refractive_index": 2.441, "birefringence": 0.193, "lowest_optical_vibration_at_Γ_in_cm⁻¹": 191, "highest_vibration_at_Γ_without_the_longitudinal_shift_in_cm⁻¹": 701, "highest_vibration_at_Γ_with_the_longitudinal_shift_in_cm⁻¹": 760}, "notes_on_the_results": {"notes": ["Electronic permittivity ε∞, with the ions held: 6.27 in the plane of a and b and 5.34 along c, with a mean of 5.96. Well below the gap and above the vibrations, the mean gives a refractive index of 2.441, and the birefringence is 0.193, with the lower index for a field along c.", "Born charges in e, as means over directions: Ni +2.40, Ti +5.10 (principal values +3.65, +5.82 and +5.82), O −2.50 (principal values −3.81, −2.38 and −1.31).", "Static permittivity, with the ions free and the cell held: 23.0 in the plane of a and b and 14.3 along c, with a mean of 20.1. Of the 14.2 that the ions add to the mean, 6.72 comes from the vibration at 297 cm⁻¹ (kinetic energy 80% O and 14% Ni), 2.26 from that at 535 cm⁻¹ (86% O and 13% Ti) and 1.87 from that at 279 cm⁻¹ (53% Ni and 44% O). The lowest vibration that adds 0.1 or more is at 232 cm⁻¹ (46% Ni and 45% Ti), and adds 0.56. The polar vibrations' mean frequency, weighted by what each adds and taken over inverse squares, is 326 cm⁻¹.", "Optical vibrations at Γ, without the longitudinal shift, run from 191 to 701 cm⁻¹, and number 27. The lowest one's kinetic energy is 79% Ni and 19% Ti, and the highest one's 98% O. With the field that a long polar wave brings, the highest frequency in any direction is 760 cm⁻¹, and that vibration's kinetic energy is 70% O and 28% Ti."]}, "run_times": {"this_calculation": ["Our DFT code, PBEsol+U single point (20 atoms, 49 k-points, spin-polarised): 14 s on 4 vCPUs (Intel Xeon).", "Our DFT code, PBEsol+U single point (20 atoms, 242 k-points, spin-polarised): 15 s on 16 vCPUs (Intel Xeon).", "Our DFT code, PBEsol+U relaxation (20 atoms, 49 k-points, spin-polarised, 5 steps): 27 s on 16 vCPUs (Intel Xeon).", "Our DFT code, PBEsol+U single point with band energies, 3 runs (20 atoms, 242 k-points, spin-polarised): from 19 s (bands at 31 k-points) to 54 s (bands at 30 k-points) on 16 vCPUs (Intel Xeon), summing to 95 s.", "Our DFT code, PBEsol+U DFPT Γ-point phonons, permittivity and Born charges with their ground state (20 atoms, 49 k-points, 128-point k-mesh for the field's response in a reduced basis, spin-polarised): 9.7 min on 16 vCPUs (Intel Xeon).", "Together these used 3.2 vCPU-hours."]}}